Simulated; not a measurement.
{"material": "amorphous Si₁O₀.₄₄N₁.₀₄ on GaN", "family": "amorphous insulators on GaN and silicon carbide", "design": {"channel": "GaN", "host": "Si", "guest": "Si", "share": 0.2, "nitrogen": 0.7}, "what": "one periodic stack of amorphous Si₁O₀.₄₄N₁.₀₄ and GaN(0001), with two interfaces", "formula": "Ga120H18N182O26Si55", "method": "Quenched from the melt with the learned potential PET-MAD, and partly relaxed in r²SCAN with the channel's inner planes held. The barriers use this stack's line-up, HSE06 edges for the channel, and dielectric-dependent PBE0 edges for the vibrating glass. The channel is two mirrored halves, whose backs are capped with hydrogen and face each other across a gap.", "check_against_measurements": {"summary": "Barriers for holes were compared with 18 photoemission values from three groups, mostly of simple oxides on GaN. A change of insulator within one group's values was 0.63 eV off, against 1.03 eV for predicting no change, but among the metal oxides alone it was hardly better than predicting no change. Barriers for electrons failed the same check (1.6 eV off, no better than no change), and oxynitrides, the interface's own dipole and the other properties are unchecked.", "properties": {"barrier for holes": {"bar": "missed, with an error in a change of 0.63 eV, where 0.5 was allowed and predicting no change gives 1.03", "least_change_taken_as_resolved": "0.65 eV"}}, "failed": {"barrier for electrons": "an error in a change of 1.63 eV, against a bar of 0.50 and 1.60 for predicting no change"}}, "known_limit": "Against 12 measured cases on GaN and SiC, ten of this method's conduction edges were within about 0.8 eV, as often high as low. MgO's was about 3 eV too low, and that of an oxide of Al and Ti 1.5 eV too high. So a change in the barrier for electrons between insulators was no better than predicting none.", "caveats": ["By our own rule, a cell is partly crystallised if its cations' strongest Bragg peak is over half a perfect crystal's. Glassy ones have 0.15 to 0.4 of it, and some lie between.", "The hybrid's gaps of these glasses can miss those of real films by about 2 eV either way. Silica's is 9.9 eV against a measured 8.9 (Afanas'ev and Stesmans, 2000), and MgO's barriers on GaN are 2.3 eV for holes and 0.1 for electrons, against a measured 1.2 and 2.8 (Supardan and colleagues, 2019)."], "against_photoemission": "This very pair wasn't compared. In the check's Si₃N₄ on GaN, the barrier for holes is 0.53 eV above one group's measured value. Nitrogen moves the valence edge, and this design may miss by another amount.", "quench_ps": 13.8, "partly_crystallised": false, "strongest_bragg_peak_of_the_cations": 0.157, "barriers_ev": {"electrons": 3.423, "holes": -0.789}, "r2scan_gap_at_one_k_point_ev": 0.242, "largest_force_left_ev_angstrom": 0.19, "structure_from_learned_potential": {"lattice_angstrom": [[9.567, 5.524, 0.0], [-9.567, 5.524, 0.0], [0.0, 0.0, 47.029]], "sites_fractional": [["Ga", 0.0038, 0.5072, 0.5997], ["Ga", 0.1718, 0.8516, 0.5986], ["Ga", 0.0081, 0.0141, 0.595], ["Ga", 0.18, 0.3488, 0.5926], ["Ga", 0.3317, 0.6787, 0.595], ["Ga", 0.3501, 0.1842, 0.5984], ["Ga", 0.4954, 0.5116, 0.5959], ["Ga", 0.6756, 0.8437, 0.5939], ["Ga", 0.5064, 0.0121, 0.5894], ["Ga", 0.6774, 0.3499, 0.5982], ["Ga", 0.8412, 0.6766, 0.5972], ["Ga", 0.8393, 0.172, 0.5962], ["N", 0.166, 0.6794, 0.5847], ["N", 0.3399, 0.0138, 0.583], ["N", 0.1807, 0.1808, 0.5839], ["N", 0.3355, 0.5177, 0.58], ["N", 0.5029, 0.8417, 0.5832], ["N", 0.5112, 0.3501, 0.5831], ["N", 0.6687, 0.6714, 0.583], ["N", 0.841, 0.0118, 0.5804], ["N", 0.673, 0.1794, 0.5827], ["N", 0.8443, 0.5125, 0.5828], ["N", 0.006, 0.844, 0.5827], ["N", 0.0075, 0.342, 0.5836], ["Ga", 0.1648, 0.6676, 0.5421], ["Ga", 0.3319, 0.0013, 0.5408], ["Ga", 0.1686, 0.1677, 0.5412], ["Ga", 0.3342, 0.5021, 0.5394], ["Ga", 0.5003, 0.8328, 0.5403], ["Ga", 0.5022, 0.3355, 0.5417], ["Ga", 0.6673, 0.6662, 0.5414], ["Ga", 0.8348, 0.0018, 0.5402], ["Ga", 0.6694, 0.1705, 0.5406], ["Ga", 0.8351, 0.5019, 0.5417], ["Ga", 0.0002, 0.8336, 0.5415], ["Ga", 0.0003, 0.3349, 0.5414], ["N", 0.0, 0.5, 0.5278], ["N", 0.1667, 0.8333, 0.5278], ["N", 0.0, 0.0, 0.5278], ["N", 0.1667, 0.3333, 0.5278], ["N", 0.3333, 0.6667, 0.5278], ["N", 0.3333, 0.1667, 0.5278], ["N", 0.5, 0.5, 0.5278], ["N", 0.6667, 0.8333, 0.5278], ["N", 0.5, 0.0, 0.5278], ["N", 0.6667, 0.3333, 0.5278], ["N", 0.8333, 0.6667, 0.5278], ["N", 0.8333, 0.1667, 0.5278], ["Ga", 0.0, 0.5, 0.4862], ["Ga", 0.1667, 0.8333, 0.4862], ["Ga", 0.0, 0.0, 0.4862], ["Ga", 0.1667, 0.3333, 0.4862], ["Ga", 0.3333, 0.6667, 0.4862], ["Ga", 0.3333, 0.1667, 0.4862], ["Ga", 0.5, 0.5, 0.4862], ["Ga", 0.6667, 0.8333, 0.4862], ["Ga", 0.5, 0.0, 0.4862], ["Ga", 0.6667, 0.3333, 0.4862], ["Ga", 0.8333, 0.6667, 0.4862], ["Ga", 0.8333, 0.1667, 0.4862], ["N", 0.1667, 0.6667, 0.4725], ["N", 0.3333, 1.0, 0.4725], ["N", 0.1667, 0.1667, 0.4725], ["N", 0.3333, 0.5, 0.4725], ["N", 0.5, 0.8333, 0.4725], ["N", 0.5, 0.3333, 0.4725], ["N", 0.6667, 0.6667, 0.4725], ["N", 0.8333, 1.0, 0.4725], ["N", 0.6667, 0.1667, 0.4725], ["N", 0.8333, 0.5, 0.4725], ["N", 0.0, 0.8333, 0.4725], ["N", 1.0, 0.3333, 0.4725], ["Ga", 0.1667, 0.6667, 0.4309], ["Ga", 0.3333, 1.0, 0.4309], ["Ga", 0.1667, 0.1667, 0.4309], ["Ga", 0.3333, 0.5, 0.4309], ["Ga", 0.5, 0.8333, 0.4309], ["Ga", 0.5, 0.3333, 0.4309], ["Ga", 0.6667, 0.6667, 0.4309], ["Ga", 0.8333, 1.0, 0.4309], ["Ga", 0.6667, 0.1667, 0.4309], ["Ga", 0.8333, 0.5, 0.4309], ["Ga", 0.0, 0.8333, 0.4309], ["Ga", 1.0, 0.3333, 0.4309], ["N", 0.0, 0.5, 0.4173], ["N", 0.1667, 0.8333, 0.4173], ["N", 0.0, 0.0, 0.4173], ["N", 0.1667, 0.3333, 0.4173], ["N", 0.3333, 0.6667, 0.4173], ["N", 0.3333, 0.1667, 0.4173], ["N", 0.5, 0.5, 0.4173], ["N", 0.6667, 0.8333, 0.4173], ["N", 0.5, 0.0, 0.4173], ["N", 0.6667, 0.3333, 0.4173], ["N", 0.8333, 0.6667, 0.4173], ["N", 0.8333, 0.1667, 0.4173], ["Ga", 0.0, 0.5, 0.3757], ["Ga", 0.1667, 0.8333, 0.3757], ["Ga", 0.0, 0.0, 0.3757], ["Ga", 0.1667, 0.3333, 0.3757], ["Ga", 0.3333, 0.6667, 0.3757], ["Ga", 0.3333, 0.1667, 0.3757], ["Ga", 0.5, 0.5, 0.3757], ["Ga", 0.6667, 0.8333, 0.3757], ["Ga", 0.5, 0.0, 0.3757], ["Ga", 0.6667, 0.3333, 0.3757], ["Ga", 0.8333, 0.6667, 0.3757], ["Ga", 0.8333, 0.1667, 0.3757], ["N", 0.1667, 0.6667, 0.3621], ["N", 0.3333, 1.0, 0.3621], ["N", 0.1667, 0.1667, 0.3621], ["N", 0.3333, 0.5, 0.3621], ["N", 0.5, 0.8333, 0.3621], ["N", 0.5, 0.3333, 0.3621], ["N", 0.6667, 0.6667, 0.3621], ["N", 0.8333, 1.0, 0.3621], ["N", 0.6667, 0.1667, 0.3621], ["N", 0.8333, 0.5, 0.3621], ["N", 0.0, 0.8333, 0.3621], ["N", 1.0, 0.3333, 0.3621], ["H", 0.3333, 1.0, 0.3404], ["H", 0.1667, 0.1667, 0.3404], ["H", 0.3333, 0.5, 0.3404], ["H", 0.5, 0.8333, 0.3404], ["H", 0.6667, 0.6667, 0.3404], ["H", 0.6667, 0.1667, 0.3404], ["H", 0.8333, 0.5, 0.3404], ["H", 0.0, 0.8333, 0.3404], ["H", 1.0, 0.3333, 0.3404], ["Ga", 0.0011, 0.4888, 0.0032], ["Ga", 0.1633, 0.8185, 0.9996], ["Ga", 0.9939, 0.9811, 0.0035], ["Ga", 0.1635, 0.3224, 0.9989], ["Ga", 0.3382, 0.666, 0.0006], ["Ga", 0.318, 0.1555, 0.9969], ["Ga", 0.5, 0.4824, 0.0022], ["Ga", 0.6599, 0.834, 0.9971], ["Ga", 0.4977, 0.0048, 0.0013], ["Ga", 0.6572, 0.3239, 0.9984], ["Ga", 0.8276, 0.6532, 0.0003], ["Ga", 0.835, 0.1553, 0.0021], ["N", 0.1674, 0.6571, 0.0149], ["N", 0.3211, 0.9912, 0.013], ["N", 0.1586, 0.1578, 0.0137], ["N", 0.3334, 0.4905, 0.0111], ["N", 0.4992, 0.8357, 0.0141], ["N", 0.4894, 0.3159, 0.015], ["N", 0.6611, 0.6603, 0.0103], ["N", 0.8272, 0.984, 0.0152], ["N", 0.6732, 0.1669, 0.0141], ["N", 0.8305, 0.4891, 0.0124], ["N", 0.9945, 0.8141, 0.0145], ["N", 0.0014, 0.3232, 0.0146], ["Ga", 0.1674, 0.6668, 0.0558], ["Ga", 0.3314, 0.9994, 0.0548], ["Ga", 0.1671, 0.1663, 0.0553], ["Ga", 0.3326, 0.4986, 0.055], ["Ga", 0.5007, 0.8345, 0.0554], ["Ga", 0.4985, 0.3299, 0.0558], ["Ga", 0.6666, 0.6676, 0.0548], ["Ga", 0.8319, 0.9976, 0.0559], ["Ga", 0.6677, 0.1673, 0.0554], ["Ga", 0.8324, 0.4981, 0.0551], ["Ga", 0.0, 0.8306, 0.0559], ["Ga", 0.0004, 0.3314, 0.056], ["N", 0.0, 0.5, 0.0688], ["N", 0.1667, 0.8333, 0.0688], ["N", 0.0, 0.0, 0.0688], ["N", 0.1667, 0.3333, 0.0688], ["N", 0.3333, 0.6667, 0.0688], ["N", 0.3333, 0.1667, 0.0688], ["N", 0.5, 0.5, 0.0688], ["N", 0.6667, 0.8333, 0.0688], ["N", 0.5, 0.0, 0.0688], ["N", 0.6667, 0.3333, 0.0688], ["N", 0.8333, 0.6667, 0.0688], ["N", 0.8333, 0.1667, 0.0688], ["Ga", 0.0, 0.5, 0.1104], ["Ga", 0.1667, 0.8333, 0.1104], ["Ga", 0.0, 0.0, 0.1104], ["Ga", 0.1667, 0.3333, 0.1104], ["Ga", 0.3333, 0.6667, 0.1104], ["Ga", 0.3333, 0.1667, 0.1104], ["Ga", 0.5, 0.5, 0.1104], ["Ga", 0.6667, 0.8333, 0.1104], ["Ga", 0.5, 0.0, 0.1104], ["Ga", 0.6667, 0.3333, 0.1104], ["Ga", 0.8333, 0.6667, 0.1104], ["Ga", 0.8333, 0.1667, 0.1104], ["N", 0.1667, 0.6667, 0.1241], ["N", 0.3333, 1.0, 0.1241], ["N", 0.1667, 0.1667, 0.1241], ["N", 0.3333, 0.5, 0.1241], ["N", 0.5, 0.8333, 0.1241], ["N", 0.5, 0.3333, 0.1241], ["N", 0.6667, 0.6667, 0.1241], ["N", 0.8333, 1.0, 0.1241], ["N", 0.6667, 0.1667, 0.1241], ["N", 0.8333, 0.5, 0.1241], ["N", 0.0, 0.8333, 0.1241], ["N", 1.0, 0.3333, 0.1241], ["Ga", 0.1667, 0.6667, 0.1657], ["Ga", 0.3333, 1.0, 0.1657], ["Ga", 0.1667, 0.1667, 0.1657], ["Ga", 0.3333, 0.5, 0.1657], ["Ga", 0.5, 0.8333, 0.1657], ["Ga", 0.5, 0.3333, 0.1657], ["Ga", 0.6667, 0.6667, 0.1657], ["Ga", 0.8333, 1.0, 0.1657], ["Ga", 0.6667, 0.1667, 0.1657], ["Ga", 0.8333, 0.5, 0.1657], ["Ga", 0.0, 0.8333, 0.1657], ["Ga", 1.0, 0.3333, 0.1657], ["N", 0.0, 0.5, 0.1793], ["N", 0.1667, 0.8333, 0.1793], ["N", 0.0, 0.0, 0.1793], ["N", 0.1667, 0.3333, 0.1793], ["N", 0.3333, 0.6667, 0.1793], ["N", 0.3333, 0.1667, 0.1793], ["N", 0.5, 0.5, 0.1793], ["N", 0.6667, 0.8333, 0.1793], ["N", 0.5, 0.0, 0.1793], ["N", 0.6667, 0.3333, 0.1793], ["N", 0.8333, 0.6667, 0.1793], ["N", 0.8333, 0.1667, 0.1793], ["Ga", 0.0, 0.5, 0.2209], ["Ga", 0.1667, 0.8333, 0.2209], ["Ga", 0.0, 0.0, 0.2209], ["Ga", 0.1667, 0.3333, 0.2209], ["Ga", 0.3333, 0.6667, 0.2209], ["Ga", 0.3333, 0.1667, 0.2209], ["Ga", 0.5, 0.5, 0.2209], ["Ga", 0.6667, 0.8333, 0.2209], ["Ga", 0.5, 0.0, 0.2209], ["Ga", 0.6667, 0.3333, 0.2209], ["Ga", 0.8333, 0.6667, 0.2209], ["Ga", 0.8333, 0.1667, 0.2209], ["N", 0.1667, 0.6667, 0.2345], ["N", 0.3333, 1.0, 0.2345], ["N", 0.1667, 0.1667, 0.2345], ["N", 0.3333, 0.5, 0.2345], ["N", 0.5, 0.8333, 0.2345], ["N", 0.5, 0.3333, 0.2345], ["N", 0.6667, 0.6667, 0.2345], ["N", 0.8333, 1.0, 0.2345], ["N", 0.6667, 0.1667, 0.2345], ["N", 0.8333, 0.5, 0.2345], ["N", 0.0, 0.8333, 0.2345], ["N", 1.0, 0.3333, 0.2345], ["H", 0.3333, 1.0, 0.2562], ["H", 0.1667, 0.1667, 0.2562], ["H", 0.3333, 0.5, 0.2562], ["H", 0.5, 0.8333, 0.2562], ["H", 0.6667, 0.6667, 0.2562], ["H", 0.6667, 0.1667, 0.2562], ["H", 0.8333, 0.5, 0.2562], ["H", 0.0, 0.8333, 0.2562], ["H", 1.0, 0.3333, 0.2562], ["N", 0.5458, 0.2664, 0.7015], ["Si", 0.4316, 0.3426, 0.7179], ["Si", 0.5268, 0.0328, 0.9085], ["Si", 0.3737, 0.1303, 0.8279], ["N", 0.0584, 0.8443, 0.7816], ["O", 0.8875, 0.0092, 0.9213], ["N", 0.1623, 0.5518, 0.9191], ["N", 0.6957, 0.4737, 0.8427], ["Si", 0.9171, 0.1688, 0.8248], ["Si", 0.217, 0.3572, 0.6915], ["N", 0.2256, 0.4999, 0.6759], ["N", 0.9458, 0.5564, 0.8836], ["N", 0.1661, 0.2497, 0.779], ["N", 0.3056, 0.9687, 0.6974], ["Si", 0.6455, 0.1465, 0.8537], ["Si", 0.6116, 0.6185, 0.6916], ["N", 0.5583, 0.7287, 0.8125], ["O", 0.8107, 0.5107, 0.6878], ["N", 0.3391, 0.6874, 0.9612], ["Si", 0.7439, 0.8341, 0.8005], ["N", 0.9951, 0.9981, 0.6339], ["N", 0.6068, 0.3796, 0.9619], ["O", 0.0855, 0.9589, 0.6805], ["N", 0.432, 0.7661, 0.7635], ["Si", 0.7916, 0.4597, 0.7622], ["O", 0.4044, 0.7251, 0.8581], ["Si", 0.0769, 0.3895, 0.9373], ["N", 0.6712, 0.5023, 0.9052], ["N", 0.4407, 0.8531, 0.9143], ["Si", 0.9971, 0.8051, 0.9487], ["N", 0.804, 0.7637, 0.8244], ["N", 0.5496, 0.5963, 0.8646], ["Si", 0.2388, 0.401, 0.757], ["N", 0.5085, 0.0085, 0.8725], ["Si", 0.0272, 0.0565, 0.6676], ["N", 0.1655, 0.5017, 0.7624], ["Si", 0.4524, 0.6312, 0.8407], ["N", 0.5509, 0.1893, 0.8309], ["N", 0.1235, 0.5204, 0.8596], ["N", 0.6294, 0.8653, 0.9573], ["N", 0.8709, 0.1293, 0.9639], ["Si", 0.9411, 0.814, 0.8478], ["N", 0.678, 0.7444, 0.7673], ["N", 0.1373, 0.2775, 0.9508], ["O", 0.5106, 0.1028, 0.9686], ["N", 0.7354, 0.3844, 0.6367], ["Si", 0.0076, 0.0874, 0.7704], ["Si", 0.1396, 0.4021, 0.8389], ["N", 0.1459, 0.1299, 0.904], ["O", 0.4094, 0.2318, 0.6359], ["O", 0.8391, 0.6489, 0.9564], ["Si", 0.7462, 0.0144, 0.9416], ["N", 0.8182, 0.1696, 0.6361], ["N", 0.0761, 0.2276, 0.8476], ["N", 0.192, 0.6848, 0.799], ["N", 0.393, 0.793, 0.7096], ["Si", 0.7622, 0.5297, 0.6557], ["Si", 0.0627, 0.4965, 0.7912], ["Si", 0.1534, 0.8218, 0.8067], ["N", 0.6037, 0.5085, 0.6638], ["N", 0.0075, 0.4742, 0.6404], ["O", 0.5889, 0.9629, 0.6659], ["N", 0.3884, 0.4668, 0.6323], ["Si", 0.2428, 0.7956, 0.7092], ["Si", 0.7113, 0.6591, 0.74], ["O", 0.5256, 0.6553, 0.9206], ["Si", 0.5964, 0.349, 0.8169], ["Si", 0.9971, 0.9699, 0.9016], ["Si", 0.8443, 0.8474, 0.6446], ["Si", 0.1405, 0.1364, 0.8656], ["Si", 0.7256, 0.3514, 0.7028], ["O", 0.3053, 0.6667, 0.6368], ["N", 0.0137, 0.3538, 0.8122], ["N", 0.1479, 0.7235, 0.6781], ["Si", 0.1467, 0.5871, 0.6602], ["O", 0.8108, 0.3967, 0.9325], ["O", 0.7682, 0.3539, 0.7361], ["N", 0.3996, 0.4908, 0.775], ["N", 0.0097, 0.9585, 0.9636], ["O", 0.805, 0.2837, 0.684], ["N", 0.3103, 0.4706, 0.8285], ["Si", 0.2512, 0.6836, 0.7649], ["N", 0.1218, 0.7638, 0.9589], ["O", 0.8303, 0.7011, 0.8712], ["O", 0.3576, 0.1899, 0.7349], ["N", 0.272, 0.3674, 0.7244], ["N", 0.0538, 0.7586, 0.8377], ["N", 0.7241, 0.2895, 0.8795], ["Si", 0.522, 0.5289, 0.9003], ["Si", 0.1796, 0.6501, 0.9487], ["Si", 0.7003, 0.6301, 0.8481], ["N", 0.5631, 0.5184, 0.7227], ["N", 0.4175, 0.2885, 0.8108], ["O", 0.2761, 0.1318, 0.8541], ["Si", 0.3753, 0.5836, 0.6547], ["O", 0.4809, 0.1481, 0.9174], ["N", 0.7557, 0.7538, 0.7087], ["Si", 0.3923, 0.8338, 0.8782], ["N", 0.9384, 0.0299, 0.7387], ["Si", 0.0042, 0.7015, 0.7617], ["N", 0.8347, 0.6204, 0.7479], ["N", 0.9457, 0.534, 0.7785], ["Si", 0.189, 0.9002, 0.6693], ["N", 0.1621, 0.735, 0.7412], ["O", 0.0963, 0.218, 0.6762], ["N", 0.8503, 0.9764, 0.6775], ["O", 0.9901, 0.8323, 0.9153], ["O", 0.489, 0.0333, 0.7399], ["N", 0.8487, 0.6951, 0.6392], ["O", 0.665, 0.3913, 0.7852], ["O", 0.3586, 0.3367, 0.6823], ["N", 0.998, 0.9661, 0.8657], ["Si", 0.8108, 0.9314, 0.7154], ["Si", 0.5039, 0.6705, 0.7784], ["Si", 0.2677, 0.2557, 0.928], ["N", 0.516, 0.6857, 0.676], ["Si", 0.4282, 0.1081, 0.7175], ["O", 0.2266, 0.7859, 0.8777], ["Si", 0.7431, 0.0101, 0.6523], ["O", 0.294, 0.9746, 0.8142], ["N", 0.7672, 0.1197, 0.8399], ["O", 0.0606, 0.4822, 0.965], ["Si", 0.9956, 0.0976, 0.9508], ["Si", 0.8436, 0.3258, 0.6502], ["O", 0.2173, 0.913, 0.6357], ["N", 0.966, 0.3141, 0.9086], ["Si", 0.5038, 0.8921, 0.7374], ["N", 0.709, 0.8643, 0.6324], ["Si", 0.7619, 0.4632, 0.8768], ["Si", 0.4787, 0.7553, 0.9376], ["Si", 0.7939, 0.271, 0.9104], ["Si", 0.7299, 0.4861, 0.9377], ["Si", 0.0882, 0.6633, 0.8613], ["Si", 0.5348, 0.8387, 0.6899], ["N", 0.3757, 0.3851, 0.9083], ["N", 0.3237, 0.1904, 0.9561], ["N", 0.6934, 0.1015, 0.9208], ["N", 0.6485, 0.9192, 0.7187], ["Si", 0.0431, 0.4766, 0.8917], ["Si", 0.4817, 0.2071, 0.9493], ["Si", 0.449, 0.3744, 0.6519], ["Si", 0.3251, 0.365, 0.8016], ["N", 0.8887, 0.0282, 0.799]]}, "structure_after_r2scan": {"lattice_angstrom": [[9.567, 5.524, 0.0], [-9.567, 5.524, 0.0], [0.0, 0.0, 47.029]], "sites_fractional": [["Ga", 0.9989, 0.5035, 0.6001], ["Ga", 0.1673, 0.8491, 0.599], ["Ga", 0.0043, 0.0124, 0.596], ["Ga", 0.1835, 0.3507, 0.5965], ["Ga", 0.3268, 0.6769, 0.5955], ["Ga", 0.3445, 0.1804, 0.5988], ["Ga", 0.4904, 0.5092, 0.5966], ["Ga", 0.6711, 0.8418, 0.5942], ["Ga", 0.5044, 0.0116, 0.5905], ["Ga", 0.6729, 0.348, 0.5983], ["Ga", 0.8368, 0.6747, 0.5983], ["Ga", 0.837, 0.1705, 0.5973], ["N", 0.1613, 0.6771, 0.5847], ["N", 0.3368, 0.0115, 0.5833], ["N", 0.1773, 0.1798, 0.5844], ["N", 0.3332, 0.5178, 0.5802], ["N", 0.4984, 0.8403, 0.5832], ["N", 0.5058, 0.3477, 0.5834], ["N", 0.6647, 0.6693, 0.5833], ["N", 0.8375, 0.0104, 0.5807], ["N", 0.6708, 0.1788, 0.5828], ["N", 0.8406, 0.5113, 0.5831], ["N", 0.0017, 0.8422, 0.5831], ["N", 0.0077, 0.3403, 0.5846], ["Ga", 0.1642, 0.6674, 0.5424], ["Ga", 0.3318, 0.0012, 0.5412], ["Ga", 0.1682, 0.1685, 0.542], ["Ga", 0.3334, 0.5016, 0.54], ["Ga", 0.4996, 0.8327, 0.5407], ["Ga", 0.5016, 0.3354, 0.5421], ["Ga", 0.6667, 0.6657, 0.5418], ["Ga", 0.8346, 0.002, 0.5406], ["Ga", 0.6691, 0.1702, 0.541], ["Ga", 0.835, 0.5022, 0.5421], ["Ga", 0.9996, 0.8335, 0.5419], ["Ga", 0.0014, 0.3346, 0.5424], ["N", 0.0, 0.5, 0.5278], ["N", 0.1667, 0.8333, 0.5278], ["N", 0.0, 0.0, 0.5278], ["N", 0.1667, 0.3333, 0.5278], ["N", 0.3333, 0.6667, 0.5278], ["N", 0.3333, 0.1667, 0.5278], ["N", 0.5, 0.5, 0.5278], ["N", 0.6667, 0.8333, 0.5278], ["N", 0.5, 0.0, 0.5278], ["N", 0.6667, 0.3333, 0.5278], ["N", 0.8333, 0.6667, 0.5278], ["N", 0.8333, 0.1667, 0.5278], ["Ga", 0.0, 0.5, 0.4862], ["Ga", 0.1667, 0.8333, 0.4862], ["Ga", 0.0, 0.0, 0.4862], ["Ga", 0.1667, 0.3333, 0.4862], ["Ga", 0.3333, 0.6667, 0.4862], ["Ga", 0.3333, 0.1667, 0.4862], ["Ga", 0.5, 0.5, 0.4862], ["Ga", 0.6667, 0.8333, 0.4862], ["Ga", 0.5, 0.0, 0.4862], ["Ga", 0.6667, 0.3333, 0.4862], ["Ga", 0.8333, 0.6667, 0.4862], ["Ga", 0.8333, 0.1667, 0.4862], ["N", 0.1667, 0.6667, 0.4725], ["N", 0.3333, 1.0, 0.4725], ["N", 0.1667, 0.1667, 0.4725], ["N", 0.3333, 0.5, 0.4725], ["N", 0.5, 0.8333, 0.4725], ["N", 0.5, 0.3333, 0.4725], ["N", 0.6667, 0.6667, 0.4725], ["N", 0.8333, 1.0, 0.4725], ["N", 0.6667, 0.1667, 0.4725], ["N", 0.8333, 0.5, 0.4725], ["N", 0.0, 0.8333, 0.4725], ["N", 1.0, 0.3333, 0.4725], ["Ga", 0.1667, 0.6667, 0.4309], ["Ga", 0.3333, 1.0, 0.4309], ["Ga", 0.1667, 0.1667, 0.4309], ["Ga", 0.3333, 0.5, 0.4309], ["Ga", 0.5, 0.8333, 0.4309], ["Ga", 0.5, 0.3333, 0.4309], ["Ga", 0.6667, 0.6667, 0.4309], ["Ga", 0.8333, 1.0, 0.4309], ["Ga", 0.6667, 0.1667, 0.4309], ["Ga", 0.8333, 0.5, 0.4309], ["Ga", 0.0, 0.8333, 0.4309], ["Ga", 1.0, 0.3333, 0.4309], ["N", 0.0, 0.5, 0.4173], ["N", 0.1667, 0.8333, 0.4173], ["N", 0.0, 0.0, 0.4173], ["N", 0.1667, 0.3333, 0.4173], ["N", 0.3333, 0.6667, 0.4173], ["N", 0.3333, 0.1667, 0.4173], ["N", 0.5, 0.5, 0.4173], ["N", 0.6667, 0.8333, 0.4173], ["N", 0.5, 0.0, 0.4173], ["N", 0.6667, 0.3333, 0.4173], ["N", 0.8333, 0.6667, 0.4173], ["N", 0.8333, 0.1667, 0.4173], ["Ga", 0.0, 0.5, 0.3757], ["Ga", 0.1667, 0.8333, 0.3757], ["Ga", 0.0, 0.0, 0.3757], ["Ga", 0.1667, 0.3333, 0.3757], ["Ga", 0.3333, 0.6667, 0.3757], ["Ga", 0.3333, 0.1667, 0.3757], ["Ga", 0.5, 0.5, 0.3757], ["Ga", 0.6667, 0.8333, 0.3757], ["Ga", 0.5, 0.0, 0.3757], ["Ga", 0.6667, 0.3333, 0.3757], ["Ga", 0.8333, 0.6667, 0.3757], ["Ga", 0.8333, 0.1667, 0.3757], ["N", 0.1667, 0.6667, 0.3621], ["N", 0.3333, 1.0, 0.3621], ["N", 0.1667, 0.1667, 0.3621], ["N", 0.3333, 0.5, 0.3621], ["N", 0.5, 0.8333, 0.3621], ["N", 0.5, 0.3333, 0.3621], ["N", 0.6667, 0.6667, 0.3621], ["N", 0.8333, 1.0, 0.3621], ["N", 0.6667, 0.1667, 0.3621], ["N", 0.8333, 0.5, 0.3621], ["N", 0.0, 0.8333, 0.3621], ["N", 1.0, 0.3333, 0.3621], ["H", 0.3333, 1.0, 0.3404], ["H", 0.1667, 0.1667, 0.3404], ["H", 0.3333, 0.5, 0.3404], ["H", 0.5, 0.8333, 0.3404], ["H", 0.6667, 0.6667, 0.3404], ["H", 0.6667, 0.1667, 0.3404], ["H", 0.8333, 0.5, 0.3404], ["H", 0.0, 0.8333, 0.3404], ["H", 1.0, 0.3333, 0.3404], ["Ga", 0.9984, 0.4873, 0.0036], ["Ga", 0.163, 0.8172, 0.9995], ["Ga", 0.9921, 0.9802, 0.0024], ["Ga", 0.1676, 0.3257, 0.9982], ["Ga", 0.3365, 0.6623, 0.0011], ["Ga", 0.3181, 0.1563, 0.9987], ["Ga", 0.5075, 0.4775, 0.9971], ["Ga", 0.6573, 0.8312, 0.9967], ["Ga", 0.5017, 0.0066, 0.0011], ["Ga", 0.6509, 0.3154, 0.9986], ["Ga", 0.8283, 0.6537, 1.0], ["Ga", 0.8391, 0.1526, 0.9991], ["N", 0.1655, 0.6556, 0.0152], ["N", 0.3235, 0.9901, 0.0126], ["N", 0.1563, 0.1568, 0.0139], ["N", 0.3396, 0.4901, 0.0109], ["N", 0.4978, 0.8344, 0.0143], ["N", 0.4889, 0.3144, 0.0157], ["N", 0.6617, 0.659, 0.0103], ["N", 0.8264, 0.9829, 0.0144], ["N", 0.6792, 0.1632, 0.0142], ["N", 0.827, 0.4865, 0.0122], ["N", 0.9957, 0.8148, 0.0144], ["N", 0.0015, 0.3214, 0.0139], ["Ga", 0.1674, 0.6666, 0.0558], ["Ga", 0.3319, 0.9993, 0.0546], ["Ga", 0.1664, 0.1664, 0.0551], ["Ga", 0.3344, 0.4977, 0.0539], ["Ga", 0.5005, 0.8343, 0.0552], ["Ga", 0.4985, 0.3313, 0.0557], ["Ga", 0.6653, 0.6663, 0.0538], ["Ga", 0.8315, 0.9977, 0.0551], ["Ga", 0.6692, 0.1669, 0.0551], ["Ga", 0.8317, 0.4979, 0.0548], ["Ga", 0.9998, 0.8308, 0.0556], ["Ga", 0.0001, 0.3303, 0.0553], ["N", 0.0, 0.5, 0.0688], ["N", 0.1667, 0.8333, 0.0688], ["N", 0.0, 0.0, 0.0688], ["N", 0.1667, 0.3333, 0.0688], ["N", 0.3333, 0.6667, 0.0688], ["N", 0.3333, 0.1667, 0.0688], ["N", 0.5, 0.5, 0.0688], ["N", 0.6667, 0.8333, 0.0688], ["N", 0.5, 0.0, 0.0688], ["N", 0.6667, 0.3333, 0.0688], ["N", 0.8333, 0.6667, 0.0688], ["N", 0.8333, 0.1667, 0.0688], ["Ga", 0.0, 0.5, 0.1104], ["Ga", 0.1667, 0.8333, 0.1104], ["Ga", 0.0, 0.0, 0.1104], ["Ga", 0.1667, 0.3333, 0.1104], ["Ga", 0.3333, 0.6667, 0.1104], ["Ga", 0.3333, 0.1667, 0.1104], ["Ga", 0.5, 0.5, 0.1104], ["Ga", 0.6667, 0.8333, 0.1104], ["Ga", 0.5, 0.0, 0.1104], ["Ga", 0.6667, 0.3333, 0.1104], ["Ga", 0.8333, 0.6667, 0.1104], ["Ga", 0.8333, 0.1667, 0.1104], ["N", 0.1667, 0.6667, 0.1241], ["N", 0.3333, 1.0, 0.1241], ["N", 0.1667, 0.1667, 0.1241], ["N", 0.3333, 0.5, 0.1241], ["N", 0.5, 0.8333, 0.1241], ["N", 0.5, 0.3333, 0.1241], ["N", 0.6667, 0.6667, 0.1241], ["N", 0.8333, 1.0, 0.1241], ["N", 0.6667, 0.1667, 0.1241], ["N", 0.8333, 0.5, 0.1241], ["N", 0.0, 0.8333, 0.1241], ["N", 1.0, 0.3333, 0.1241], ["Ga", 0.1667, 0.6667, 0.1657], ["Ga", 0.3333, 1.0, 0.1657], ["Ga", 0.1667, 0.1667, 0.1657], ["Ga", 0.3333, 0.5, 0.1657], ["Ga", 0.5, 0.8333, 0.1657], ["Ga", 0.5, 0.3333, 0.1657], ["Ga", 0.6667, 0.6667, 0.1657], ["Ga", 0.8333, 1.0, 0.1657], ["Ga", 0.6667, 0.1667, 0.1657], ["Ga", 0.8333, 0.5, 0.1657], ["Ga", 0.0, 0.8333, 0.1657], ["Ga", 1.0, 0.3333, 0.1657], ["N", 0.0, 0.5, 0.1793], ["N", 0.1667, 0.8333, 0.1793], ["N", 0.0, 0.0, 0.1793], ["N", 0.1667, 0.3333, 0.1793], ["N", 0.3333, 0.6667, 0.1793], ["N", 0.3333, 0.1667, 0.1793], ["N", 0.5, 0.5, 0.1793], ["N", 0.6667, 0.8333, 0.1793], ["N", 0.5, 0.0, 0.1793], ["N", 0.6667, 0.3333, 0.1793], ["N", 0.8333, 0.6667, 0.1793], ["N", 0.8333, 0.1667, 0.1793], ["Ga", 0.0, 0.5, 0.2209], ["Ga", 0.1667, 0.8333, 0.2209], ["Ga", 0.0, 0.0, 0.2209], ["Ga", 0.1667, 0.3333, 0.2209], ["Ga", 0.3333, 0.6667, 0.2209], ["Ga", 0.3333, 0.1667, 0.2209], ["Ga", 0.5, 0.5, 0.2209], ["Ga", 0.6667, 0.8333, 0.2209], ["Ga", 0.5, 0.0, 0.2209], ["Ga", 0.6667, 0.3333, 0.2209], ["Ga", 0.8333, 0.6667, 0.2209], ["Ga", 0.8333, 0.1667, 0.2209], ["N", 0.1667, 0.6667, 0.2345], ["N", 0.3333, 1.0, 0.2345], ["N", 0.1667, 0.1667, 0.2345], ["N", 0.3333, 0.5, 0.2345], ["N", 0.5, 0.8333, 0.2345], ["N", 0.5, 0.3333, 0.2345], ["N", 0.6667, 0.6667, 0.2345], ["N", 0.8333, 1.0, 0.2345], ["N", 0.6667, 0.1667, 0.2345], ["N", 0.8333, 0.5, 0.2345], ["N", 0.0, 0.8333, 0.2345], ["N", 1.0, 0.3333, 0.2345], ["H", 0.3333, 1.0, 0.2562], ["H", 0.1667, 0.1667, 0.2562], ["H", 0.3333, 0.5, 0.2562], ["H", 0.5, 0.8333, 0.2562], ["H", 0.6667, 0.6667, 0.2562], ["H", 0.6667, 0.1667, 0.2562], ["H", 0.8333, 0.5, 0.2562], ["H", 0.0, 0.8333, 0.2562], ["H", 1.0, 0.3333, 0.2562], ["N", 0.5265, 0.2606, 0.7017], ["Si", 0.4125, 0.3369, 0.7189], ["Si", 0.5153, 0.0296, 0.9105], ["Si", 0.3538, 0.1316, 0.8312], ["N", 0.0403, 0.8389, 0.7829], ["O", 0.8171, 0.9412, 0.9155], ["N", 0.1553, 0.5538, 0.9194], ["N", 0.6817, 0.4729, 0.8443], ["Si", 0.8934, 0.1685, 0.8252], ["Si", 0.1991, 0.351, 0.6927], ["N", 0.2086, 0.4934, 0.6763], ["N", 0.9289, 0.5558, 0.8864], ["N", 0.1478, 0.2475, 0.78], ["N", 0.2883, 0.9633, 0.6976], ["Si", 0.627, 0.1439, 0.8555], ["Si", 0.5933, 0.6127, 0.6923], ["N", 0.5393, 0.7252, 0.8137], ["O", 0.7903, 0.505, 0.6883], ["N", 0.3305, 0.6828, 0.9622], ["Si", 0.7247, 0.8314, 0.8017], ["N", 0.9806, 0.9959, 0.6346], ["N", 0.5906, 0.4061, 0.9635], ["O", 0.0654, 0.9479, 0.6805], ["N", 0.4139, 0.7627, 0.7642], ["Si", 0.7708, 0.4558, 0.7636], ["O", 0.3871, 0.7224, 0.8599], ["Si", 0.0709, 0.3953, 0.9387], ["N", 0.6552, 0.4999, 0.9059], ["N", 0.4265, 0.849, 0.916], ["Si", 0.9979, 0.8095, 0.9482], ["N", 0.7863, 0.7638, 0.8258], ["N", 0.5316, 0.5923, 0.8655], ["Si", 0.2218, 0.3985, 0.7581], ["N", 0.4918, 0.0065, 0.8747], ["Si", 0.0111, 0.0503, 0.6687], ["N", 0.1489, 0.4993, 0.7634], ["Si", 0.4339, 0.6288, 0.8419], ["N", 0.5298, 0.1883, 0.8339], ["N", 0.1019, 0.5183, 0.8607], ["N", 0.6185, 0.8625, 0.9582], ["N", 0.8735, 0.1183, 0.96], ["Si", 0.9242, 0.812, 0.8486], ["N", 0.6587, 0.7411, 0.7682], ["N", 0.143, 0.2975, 0.9547], ["O", 0.5294, 0.1466, 0.9726], ["N", 0.721, 0.3809, 0.637], ["Si", 0.9874, 0.0887, 0.7712], ["Si", 0.12, 0.4033, 0.8397], ["N", 0.0905, 0.1212, 0.914], ["O", 0.3938, 0.2244, 0.6365], ["O", 0.8391, 0.6528, 0.9564], ["Si", 0.7419, 0.9982, 0.9388], ["N", 0.8019, 0.1647, 0.6368], ["N", 0.0519, 0.2282, 0.8491], ["N", 0.1732, 0.6823, 0.7998], ["N", 0.3745, 0.7866, 0.71], ["Si", 0.7441, 0.5248, 0.6563], ["Si", 0.0445, 0.4943, 0.7919], ["Si", 0.1344, 0.8188, 0.8082], ["N", 0.5848, 0.504, 0.6634], ["N", 0.9931, 0.4677, 0.6406], ["O", 0.572, 0.9557, 0.666], ["N", 0.3654, 0.4538, 0.6322], ["Si", 0.2245, 0.7899, 0.71], ["Si", 0.691, 0.6546, 0.741], ["O", 0.5055, 0.6434, 0.9221], ["Si", 0.5777, 0.3466, 0.8189], ["Si", 0.959, 0.9515, 0.9026], ["Si", 0.8301, 0.8438, 0.6456], ["Si", 0.1134, 0.1348, 0.8649], ["Si", 0.7058, 0.346, 0.7036], ["O", 0.2896, 0.6582, 0.6366], ["N", 0.9932, 0.3524, 0.8133], ["N", 0.1324, 0.7183, 0.6781], ["Si", 0.1301, 0.5806, 0.6609], ["O", 0.7785, 0.3838, 0.936], ["O", 0.7461, 0.3506, 0.737], ["N", 0.3828, 0.4874, 0.776], ["N", 0.0042, 0.9583, 0.9628], ["O", 0.789, 0.2809, 0.6848], ["N", 0.2906, 0.4698, 0.8296], ["Si", 0.2331, 0.6811, 0.7657], ["N", 0.1227, 0.7699, 0.959], ["O", 0.8146, 0.7047, 0.8729], ["O", 0.34, 0.1842, 0.7357], ["N", 0.2542, 0.362, 0.7254], ["N", 0.0337, 0.7528, 0.8391], ["N", 0.71, 0.2861, 0.8816], ["Si", 0.5044, 0.5223, 0.9005], ["Si", 0.1763, 0.6538, 0.9487], ["Si", 0.6847, 0.6291, 0.8497], ["N", 0.5442, 0.5125, 0.7231], ["N", 0.3979, 0.2876, 0.8133], ["O", 0.2586, 0.1404, 0.8582], ["Si", 0.3572, 0.5752, 0.6553], ["O", 0.4706, 0.1457, 0.9205], ["N", 0.7365, 0.7482, 0.7094], ["Si", 0.3755, 0.8318, 0.88], ["N", 0.9208, 0.026, 0.7393], ["Si", 0.9851, 0.6974, 0.7626], ["N", 0.8138, 0.6161, 0.7493], ["N", 0.9265, 0.5292, 0.7789], ["Si", 0.1735, 0.8938, 0.6697], ["N", 0.1431, 0.7308, 0.7418], ["O", 0.0797, 0.2119, 0.677], ["N", 0.8338, 0.9696, 0.6779], ["O", 0.9889, 0.8313, 0.9148], ["O", 0.4697, 0.027, 0.7402], ["N", 0.8341, 0.6908, 0.6398], ["O", 0.6451, 0.3858, 0.7869], ["O", 0.341, 0.3324, 0.683], ["N", 0.9863, 0.9657, 0.8671], ["Si", 0.7921, 0.9256, 0.7166], ["Si", 0.4851, 0.6676, 0.7795], ["Si", 0.258, 0.2613, 0.931], ["N", 0.4986, 0.6797, 0.6758], ["Si", 0.4094, 0.1025, 0.718], ["O", 0.2099, 0.7844, 0.8796], ["Si", 0.727, 0.0042, 0.653], ["O", 0.2674, 0.9752, 0.8181], ["N", 0.7435, 0.1136, 0.8405], ["O", 0.0501, 0.4881, 0.9653], ["Si", 0.0147, 0.11, 0.9484], ["Si", 0.8274, 0.3209, 0.6511], ["O", 0.2051, 0.9098, 0.6359], ["N", 0.9518, 0.318, 0.9115], ["Si", 0.4848, 0.8862, 0.7379], ["N", 0.6957, 0.8604, 0.6327], ["Si", 0.7465, 0.4587, 0.8781], ["Si", 0.4687, 0.7517, 0.9387], ["Si", 0.7772, 0.2662, 0.9128], ["Si", 0.7188, 0.4945, 0.9384], ["Si", 0.0701, 0.6628, 0.8633], ["Si", 0.516, 0.8319, 0.6904], ["N", 0.3567, 0.3729, 0.9075], ["N", 0.317, 0.1962, 0.958], ["N", 0.6811, 0.0958, 0.9227], ["N", 0.6298, 0.914, 0.7189], ["Si", 0.0277, 0.4764, 0.8935], ["Si", 0.4778, 0.2248, 0.9501], ["Si", 0.4311, 0.3655, 0.6529], ["Si", 0.3066, 0.3641, 0.8029], ["N", 0.8696, 0.0278, 0.7997]]}, "definitions": "The barrier for holes is the channel's valence edge less the insulator's, and that for electrons is the insulator's conduction edge less the channel's. By our own rule, the glass's valence edge passes over one filled level for every 20 anions, which in oxides usually puts it 0.2 to 0.7 eV under the highest, and with nitrogen can put it further. Its conduction edge passes over up to as many empty levels that are spread over fewer than ten atoms.", "run_times": ["r²SCAN and HSE06 on the channel's crystal (4 atoms): 11 s on 16 vCPUs (Intel Xeon).", "melt, quench and vibrations of the glass with PET-MAD, 6 runs (129 atoms): 2,822 to 3,154 s each on 4 vCPUs (AMD EPYC).", "r²SCAN relaxation of the glass in the DFT code, 5 runs (129 atoms): 83 to 142 s each on 16 vCPUs (AMD EPYC, Intel Xeon).", "levels of the glass in the DFT code, once with HSE06 and twice with dielectric-dependent PBE0, 5 runs (129 atoms): 141 to 441 s each on 16 vCPUs (AMD EPYC, Intel Xeon).", "r²SCAN relaxation of the glass in the DFT code, with no result: 363 s on 16 vCPUs (Intel Xeon).", "melt and quench of the insulator on the channel with PET-MAD, 10 runs (311 atoms): 943 to 1,891 s each on 16 vCPUs (AMD EPYC, Intel Xeon).", "r²SCAN relaxation of the stack in the DFT code, 10 runs (401 atoms): 306 to 1,859 s each on 16 vCPUs (AMD EPYC, Intel Xeon)."]}